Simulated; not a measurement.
{"formula": "LaGaO3", "space_group": "Pnma", "property": "how the gap and the moments change with volume and pressure", "method": {"name": "a calculation under pressure, starting from the crystal as relaxed in PBEsol", "program": "our DFT code", "run_in": "PBEsol", "as_run": ["Our DFT code calculated the response to pressure, in PBEsol."], "in_general": "The crystal is held at 2% less and more volume, or 1% if its gap is narrow, with its shape and atoms relaxed, in the ground state's own method and magnetic order. The gap is that method's own, and not a hybrid's. No slope counts where the two sides differ widely, as when another band edge or spin state takes over. Our DFT code or VASP gives each cell's forces, stress, moments and levels. Our DFT code relaxes the atoms, and our own scripts do so for VASP, whose stress they correct for its cutoff. They also choose the cells and take differences."}, "values": {"gap's_slope_with_the_logarithm_of_the_volume_in_eV": -10.07, "gap's_slope_with_pressure_in_meV_per_GPa": 58.9, "least_direct_gap's_slope_with_the_logarithm_of_the_volume_in_eV": -10.35, "growth_of_the_moments_for_1%_more_volume_in_%": null, "bulk_modulus_under_hydrostatic_pressure_in_GPa": 171}, "structure": {"cell": {"a": 5.497, "b": 7.766, "c": 5.501}, "sites": [["La", "4c", 0.0278, 0.25, 0.4933], ["Ga", "4a", 0, 0, 0], ["O", "4c", -0.0118, 0.25, 0.9266], ["O", "8d", 0.2204, 0.5396, 0.7212]], "relaxed_in": "PBEsol", "starting_structure": "a measured one from the Crystallography Open Database"}, "notes_on_the_results": {"notes": ["Our DFT code calculated the response to pressure, in PBEsol.", "Under pressure: with 2% less and more volume (steps of 0.02 in ln V), and the shape and atoms relaxed, the pressure changes by +3.58 and −3.26 GPa, which is a bulk modulus of 171 GPa. Each 1% of volume changes a by 0.41%, b by 0.36% and c by 0.23%.", "The PBEsol gap changes by +202 meV when squeezed and by −201 meV when stretched, so dE/d ln V is −10.07 eV and dE/dP is 58.9 meV per GPa.", "The least direct gap changes by +207 meV when squeezed and by −207 meV when stretched, so its dE/d ln V is −10.35 eV and its dE/dP is 60.6 meV per GPa."]}, "run_times": {"this_calculation": ["Our DFT code, PBEsol relaxation in a fixed cell, 8 runs (20 atoms, 150 k-points): from 4 s (1 step) to 25 s (5 steps) on 16 vCPUs, summing to 1.8 min.", "Our DFT code, PBEsol single point with band energies, 3 runs (20 atoms, 36 k-points): from 15 s (bands at 45 k-points) to 16 s (bands at 55 k-points) on 4 vCPUs (AMD EPYC), summing to 46 s.", "Together these used 32 vCPU-minutes."]}}